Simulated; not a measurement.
{"formula": "La6SbP4", "space_group": "Cmcm", "property": "electric field gradients and quadrupole couplings", "method": {"name": "r²SCAN+rVV10", "program": "dft", "known_error": "In our tests on 74 crystals, none a known magnet or with a U, 83 quadrupole couplings lay typically 10% from the measured ones, but small ones can be far off, and in four salts with nearly degenerate d orbitals Fe's Mössbauer splittings were mostly 1.6 to 3 times too large."}, "notes": ["The gradients are for atoms at rest. Vzz is the tensor's principal value of largest size. A coupling is the size of eQVzz/h, for the isotope's tabulated quadrupole moment Q (Stone, IAEA, INDC(NDS)-0833, 2021). A site's number counts its element's sites in the structure's order.", "Spin–orbit coupling is left out, which can move the gradients at and beside Sb. In our tests it moved some heavy elements' by next to nothing, and Bi's in Bi₂Se₃ by over half.", "The gradients are those of the magnetic state, whose order, uneven filling of the orbitals or slight distortion can give a site a gradient or an asymmetry that the structure's symmetry forbids. Where it makes a site's atoms differ, the largest is given. An NQR line leaves out the hyperfine field of that order, which would split it.", "The remaining notes are on the crystal's structure and ground state.", "r²SCAN+rVV10 can give a metal moments that are too large, or that the real one lacks, and can choose the wrong order."], "caution": "The crystal's structure or ground state is in some doubt; see the notes after the results.", "values": {"sites": {"La1": {"Vzz_1e21_V_per_m2": -1.58, "asymmetry": 0.51, "isotope": "139La", "quadrupole_coupling_size_MHz": 7.85, "highest_NQR_line_MHz": 1.64}, "La2": {"Vzz_1e21_V_per_m2": -10.5, "asymmetry": 0.18, "isotope": "139La", "quadrupole_coupling_size_MHz": 52.5, "highest_NQR_line_MHz": 11.2}, "La3": {"Vzz_1e21_V_per_m2": 11.7, "asymmetry": 0.04, "isotope": "139La", "quadrupole_coupling_size_MHz": 58.2, "highest_NQR_line_MHz": 12.5}, "La4": {"Vzz_1e21_V_per_m2": 4.49, "asymmetry": 0.1, "isotope": "139La", "quadrupole_coupling_size_MHz": 22.4, "highest_NQR_line_MHz": 4.79}, "Sb": {"Vzz_1e21_V_per_m2": -8.52, "asymmetry": 0.66, "Vzz_axis": "along a", "isotope": "121Sb", "quadrupole_coupling_size_MHz": 112, "highest_NQR_line_MHz": 31.3}, "P1": {"Vzz_1e21_V_per_m2": -0.53, "asymmetry": 0.54}, "P2": {"Vzz_1e21_V_per_m2": -0.89, "asymmetry": 0.38}}}, "structure": {"cell": {"a": 4.314, "b": 14.026, "c": 21.723}, "sites": [["La", "4a", 0, 0, 0], ["La", "4c", 0, 0.1655, 0.25], ["La", "8f", 0, 0.2734, 0.5813], ["La", "8f", 0, 0.4578, 0.1587], ["Sb", "4c", 0, 0.8371, 0.25], ["P", "8f", 0, 0.0909, 0.1255], ["P", "8f", 0, 0.3619, 0.0417]], "relaxed_in": "r²SCAN+rVV10", "starting_structure": "a calculated one from the Alexandria database"}, "ground_state": {"method": "r²SCAN+rVV10", "program": "dft", "energy_above_hull_meV_per_atom": 0, "magnetic_order": "ferromagnetic", "kind_of_order_is_decided_in_this_method": false}, "notes_on_the_results": {"notes": ["By Löwdin's projections, Sb's p orbital along the axis of Vzz holds 1.32 electrons, and the two across it 1.31 each on average. These counts move charge from anions to cations, so they compare only between sites with like neighbours, and to about 0.03 electron. In our tests an imbalance of under 0.2 electron followed the gradient poorly.", "At La1, La2, La3, La4, P1 and P2, a coarser mesh of k-points may change the gradient by up to a quarter, or by 0.04 × 10²¹ V/m² where it is small.", "The remaining notes are on the crystal's structure and ground state.", "The magnetic order is undecided, since a rougher run with opposed spins, which are slight within the atomic spheres, ended near or below parallel spins and wasn't followed up."]}, "run_times": {"this_property": ["r²SCAN+rVV10 single point with electric field gradients, 2 runs (22 atoms, spin-polarised): 1.8 min (160 k-points) and 2.5 min (300 k-points) on 16 vCPUs (AMD EPYC).", "r²SCAN+rVV10 single point (22 atoms, 160 k-points, spin-polarised): 2.4 min on 16 vCPUs (AMD EPYC).", "Together these used 1.8 vCPU-hours."]}}